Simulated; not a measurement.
{"formula": "RuSi", "space_group": "P2_1/c", "property": "band gap", "method": {"name": "HSE06, without phonons or spin–orbit coupling", "program": "dft", "known_error": "In our tests HSE06 closed several narrow gaps, of up to 0.3 eV, and an optical one of 0.75 eV. A zero can also be false where the real crystal has a lower symmetry."}, "values": {"band_gap_eV": 0.0}, "measured": ["Measured on RuSi (P213): band gap 0.31 eV (activated resistivity).", "Measured on RuSi (P213): band gap 0.26 eV (electrical transport)."], "structure": {"cell": {"a": 4.588, "b": 4.633, "c": 5.408, "beta": 116.04}, "sites": [["Ru", "4e", 0.1914, 0.1475, 0.3887], ["Si", "4e", 0.3008, 0.6517, 0.5637]], "relaxed_in": "r²SCAN", "starting_structure": "a calculated one from the Alexandria database"}, "ground_state": {"method": "r²SCAN", "program": "dft", "energy_above_hull_meV_per_atom": 77, "band_gap_eV": 0.0, "magnetic_order": "none"}, "notes_on_the_results": {"notes": ["The remaining notes are on the crystal's structure and ground state.", "The crystal lies 77 meV per atom above another structure of this formula, one from the Materials Project in space group P2_13."]}, "run_times": {"this_property": ["HSE06 single point with band energies (8 atoms, 160 k-points, bands at 10 k-points): 2.2 min on 16 vCPUs (AMD EPYC)."]}}